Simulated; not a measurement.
{"formula": "Sr3InSn3", "space_group": "C2/m", "property": "electric field gradients and quadrupole couplings", "method": {"name": "r²SCAN", "program": "dft", "known_error": "In our tests on 74 crystals, 83 quadrupole couplings of various elements lay typically 10% from the measured ones, and within 25% four times in five, though small ones can be far off."}, "notes": ["The gradients are for atoms at rest. Vzz is the tensor's principal value of largest size. A coupling is the size of eQVzz/h, for the isotope's tabulated quadrupole moment Q (Stone, IAEA, INDC(NDS)-0833, 2021). A site's number counts its element's sites in the structure's order.", "Spin–orbit coupling is left out, which can move the gradients at and beside In and Sn. In our tests it moved some heavy elements' by next to nothing, and Bi's in Bi₂Se₃ by over half."], "caution": "Some of these results are doubtful; see the notes after them.", "structure": {"cell": {"a": 12.302, "b": 5.022, "c": 15.806, "beta": 108.54}, "sites": [["Sr", "4i", 0.017, 0, 0.3798], ["Sr", "4i", 0.1052, 0, 0.9241], ["Sr", "4i", 0.2269, 0, 0.2255], ["In", "4i", 0.2833, 0, 0.6081], ["Sn", "4i", 0.3562, 0, 0.4461], ["Sn", "4i", 0.392, 0, 0.9243], ["Sn", "4i", 0.4883, 0, 0.774]], "relaxed_in": "r²SCAN", "starting_structure": "a calculated one from the Alexandria database"}, "values": {"sites": {"Sr1": {"Vzz_1e21_V_per_m2": 3.1, "asymmetry": 0.55, "isotope": "87Sr", "quadrupole_coupling_size_MHz": 22.9, "highest_NQR_line_MHz": 3.72}, "Sr2": {"Vzz_1e21_V_per_m2": -1.76, "asymmetry": 0.69, "isotope": "87Sr", "quadrupole_coupling_size_MHz": 13.0, "highest_NQR_line_MHz": 2.07}, "Sr3": {"Vzz_1e21_V_per_m2": -2.79, "asymmetry": 0.72, "isotope": "87Sr", "quadrupole_coupling_size_MHz": 20.5, "highest_NQR_line_MHz": 3.28}, "In": {"Vzz_1e21_V_per_m2": 2.1, "asymmetry": 0.88, "Vzz_axis": "towards a neighbouring Sn", "isotope": "115In", "quadrupole_coupling_size_MHz": 39.2, "highest_NQR_line_MHz": 6.1}, "Sn1": {"Vzz_1e21_V_per_m2": -7.73, "asymmetry": 0.04}, "Sn2": {"Vzz_1e21_V_per_m2": -18.3, "asymmetry": 0.57}, "Sn3": {"Vzz_1e21_V_per_m2": -19.1, "asymmetry": 0.46}}}, "ground_state": {"method": "r²SCAN", "program": "dft", "energy_above_hull_meV_per_atom": 30, "magnetic_order": "none"}, "notes_on_the_results": {"notes": ["By Löwdin's projections, In's p orbital along the axis of Vzz holds 0.66 electrons, and the two across it 0.71 each on average. These counts move charge from anions to cations, so they compare only between sites with like neighbours, and to about 0.03 electron. In our tests an imbalance of under 0.2 electron followed the gradient poorly.", "At Sr1, Sr2, Sr3, Sn1, Sn2 and Sn3, a coarser mesh of k-points may change the gradient by up to a quarter, or by 0.04 × 10²¹ V/m² where it is small.", "Where the asymmetry is near 1, Vzz's sign and axis say little."]}, "run_times": {"this_property": ["r²SCAN single point with electric field gradients, 2 runs (14 atoms): 15 s (225 k-points) and 34 s (432 k-points) on 16 vCPUs (AMD EPYC).", "r²SCAN single point (14 atoms, 225 k-points): 26 s on 16 vCPUs (AMD EPYC).", "Together these used 20 vCPU-minutes."]}}